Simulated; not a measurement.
{"title": "Selective deposition: binding and first reactions of aniline on bare Co(0001)", "notation": "A star marks what is bound to the surface.", "series": [{"series": "Selective deposition: aniline on each surface", "what_changes": "the surface"}, {"series": "Selective deposition: each inhibitor on bare Co(0001)", "what_changes": "the inhibitor"}], "method": {"slab": "The slab was cut from the bulk crystal, with 4 atomic layers. The lowest 2 are held at the bulk's places. For this record DFT relaxed all but the 32 held atoms of the slab's 64 (Co₆₄), in a periodic cell of 9.85 by 9.85 Å at 120° (0.84 nm²) that is 27.5 Å high.", "dft": "Plane-wave PAW DFT in our DFT code, with a cutoff of 510 eV (around which the plane waves fade out), a 3×3 mesh of k-points shifted from Γ by 0.5 and 0.5 of a step, Gaussian smearing of 0.2 eV and a dipole correction. Each gas is one molecule in a box, at the same cutoff. Structures were converged on r²SCAN+rVV10's own forces, to 0.03 eV/Å unless a doubt says otherwise, by our optimiser, in which a learned potential only chooses the next point. Each energy is then a single point with a search for lower electronic states, magnetic ones included. That search keeps the slab's magnetic order.", "search_for_poses": "Poses of the whole molecule were proposed by the learned potential PET-MAD-S 1.6.0, the learned potential PET-OMat-S 1.0.0 and another learned potential, from 320 starts and by brief heating. DFT relaxed 6 of the lowest. The bound state is the lowest that stayed whole, of those and of the reactions' own starts, and a lower one may exist.", "search_for_reactions": "The sorts of reaction were chosen by rule, from the molecule's groups and the face's sites. Each was searched with the potential PET-OMat (PET-OMat-S 1.0, learned from PBE with spin), with D3(BJ) added, from many docked starts at a few sites of each kind and from the lowest poses, by climbing from half-made bonds and by driving them. DFT followed the likeliest paths of the likeliest sorts, going by their tops and by how firmly their products are held. A product is its own path's, and a lower one may lie at another site. A saddle has a negative curvature in DFT, and was followed down on both sides. No barrier was searched for between the gas, the bound state and a path's own start. A lower path, or another reaction altogether, may exist.", "warnings": "The optimiser's points go through the program's interface for dynamics, which can warn of a trajectory's energy whenever the search jumps to an unrelated structure. A real change of electronic state at a given structure shows against its single point, and is then listed as a doubt.", "states": "All of these are r²SCAN+rVV10's, unless a key names another method. An atom's number is its place in the cell, and a bonded neighbour is any atom within about 1.3 times the sum of the covalent radii, which at a saddle can be a mere contact. Energies count from the surface before the step, with any arriving gas far away. An imaginary wavenumber is from DFT's curvature along a direction that the optimiser's model gave, so its size is a lower limit. Atoms' moments are Hirshfeld's. Where a molecule has no bound empty level, its LUMO is a state of its box. A d band's centre is taken from 10 eV below the Fermi level to 5 eV above. The dipole is the whole cell's, and is positive where its positive end is on top. Lists of vibrations hold the other atoms still, and so can give a smaller imaginary one. Positions are those of the molecule and the atoms that hold it, with the vacuum along +z."}, "known_errors": ["This method's transition states missed our check against measurements: r²SCAN+rVV10 put 18 of 19, mostly of small molecules on silicon and metals, lower against the gas than experiments do, and was off by 0.38 eV on average (76% of their mean size, or 3.7 decades in a rate at 250 °C), and rev-vdW-DF2 by 0.30 eV (59%). A second check judged r²SCAN+rVV10's mean errors by pass marks that we fixed beforehand. Its measurements are mostly of small molecules, and its desorptions mostly of weakly bound ones, near 200 K. The 55 free-energy barriers to desorption from metals were 22% off, mostly too high, which passes, but is no better than guessing one value for all (rev-vdW-DF2 was 30% off, mostly too low, and misses). Without Au and Ag r²SCAN+rVV10's error is 32%, which would miss. The 31 on bare oxides and graphite were 18% off, which passes (rev-vdW-DF2 was 29% off, and misses). The 20 prefactors of desorption were 1.5 decades off, mostly too high, which only just passes, but is no better than guessing one value for all. The 16 free-energy barriers to a first reaction on metals were 26% off, mostly too low, which misses (rev-vdW-DF2 was 26% off, mostly too low, and misses). The 14 free-energy barriers to a layer's decomposition on metals were 51% off, mostly too high, which misses, and is no better than guessing one value for all (rev-vdW-DF2 was 50% off, and misses). The worst was four times too high, in a perfect layer that left its fragments no free site, and 3 more layers gave no value. The 10 chances that a precursor reacts at a collision were 4.2 decades off, too high in 8, which misses, and is no better than guessing one value for all (rev-vdW-DF2 was 4.0 decades off, too high in 8, and misses). About half of those references are our estimates from the dose that saturates a face, whereas the calculation is for its best site. The 12 chances that H₂ or CH₄ reacts at a collision with a metal were 1.6 decades off, too high in 12, which passes (rev-vdW-DF2 was 1.0 decades off, too high in 10, and passes). The 43 full layers' densities were 27% off, which misses. On metals the outcome was right for 42 of 43 molecules that react on heating, and 18 of 27 that leave whole, which misses. Another 5 of its slowest cases hadn't ended. No rate was checked for a precursor of Mo, Ru or Hf, on a native oxide, or for any precursor on a layer.", "In r²SCAN+rVV10, 39 bound states moved by 0.02 eV on average (1% of the binding), and by 0.2 eV at most. The tops of 34 fastest reactions moved by 0.11 eV (11% of the barrier): four were lower by 0.1 to 0.5 eV, and three were higher, the worst by 0.8 and 1.2 eV. Once a slower reaction's top fell by 0.5 eV, which made it the fastest. Both searches share their potentials and their rules for sites, so they can miss the same path.", "Four cases with cobalt's spin, three of them on its oxide, were repeated in VASP as r²SCAN+rVV10 single points. Of their 14 energies, 12 agree within 0.03 eV (by 1% of their mean size, on average). The other two are 0.4 and 1.1 eV higher in VASP (32% and 24%), which kept another spin in the first, and probably another electronic state in the second. Two repeats on the metal didn't finish.", "Outside the rates, energies are electronic ones, extrapolated to no smearing, with no zero-point, thermal or entropy terms and no spin–orbit coupling. They hold for this slab and coverage, and the slab's size wasn't varied for this case.", "The face is one ideal slab, without steps, defects or impurities other than any that its description names, and it carries one such molecule in each cell.", "These are calculated steps on ideal slabs, and no forecast of whether or where a film grows, even where the methods agree. A rule that we built on such steps called 22 of 50 published cases of selective deposition rightly (44%), where always saying “no selectivity” gets 25."], "binding": {"value": {"quantity": "adsorption energy, which is negative where it binds. With its sign turned it's the barrier to desorption, if none lies in the way of adsorption", "eV": {"r²SCAN+rVV10": -2.09, "optB88-vdW": -1.62, "rev-vdW-DF2": -1.81, "RPBE": 0.24}}, "relaxed_poses_above_the_lowest_in_r²SCAN+rVV10_eV": "0.00, 0.00, 0.07, 0.07, 0.17, 1.31. These are the relaxations' own energies, before any search for a lower magnetic state.", "held_by": "3 bonds between its C and the face's Co and 1 bond between its N and the face's Co", "shortest_distances_Å": {"its C to the face's Co": 2.02, "its N to the face's Co": 2.14}, "its_most_stretched_bond": "C–C, by 4%", "states": {"the surface alone": {"bonded_neighbours_Å": {"Co61": "9 Co at 2.39 to 2.46", "Co64": "9 Co at 2.39 to 2.46"}, "bader_charges_e": {"Co61": -0.02, "Co64": -0.02}, "moments_muB": {"cell": 114.57, "Co61": 1.8, "Co64": 1.8}, "work_function_eV": 5.11, "d_band_centres_from_the_fermi_level_eV": {"Co61": -1.72, "Co64": -1.72}, "cell's_moment_by_method_muB": {"r²SCAN+rVV10": 114.6, "rev-vdW-DF2": 106.6, "optB88-vdW": 106.2, "RPBE": 107.5}, "dipole_e_Å": 0.02}, "the free molecule": {"bonded_neighbours_Å": {"N65": "H72 1.01, H73 1.01, C66 1.39", "C67": "H74 1.08, C68 1.39, C66 1.40", "C69": "H76 1.08, C70 1.39, C68 1.39"}, "bader_charges_e": {"N65": -1.15, "C67": -0.02, "C69": -0.02}, "homo_lumo_gap_eV": {"r²SCAN+rVV10": 4.29}}, "the bound molecule": {"bonded_neighbours_Å": {"Co61": "C69 2.02, 9 Co at 2.44 to 2.55", "Co64": "C67 2.05, 9 Co at 2.43 to 2.60", "N65": "H72 1.01, H73 1.01, C66 1.41, Co52 2.14", "C67": "H74 1.08, C66 1.42, C68 1.44, Co64 2.05", "C69": "H76 1.08, C70 1.43, C68 1.43, Co61 2.02"}, "bader_charges_e": {"Co61": 0.14, "Co64": 0.12, "N65": -1.16, "C67": -0.12, "C69": -0.12, "sum over the atoms from the gas": -0.48}, "moments_muB": {"cell": 114.22, "Co61": 1.59, "Co64": 1.63, "N65": 0.01, "C67": -0.06, "C69": -0.07}, "work_function_eV": 3.24, "dipole_e_Å": 0.89}}, "vibrations": {"method": "r²SCAN+rVV10, harmonic, with imaginary wavenumbers written as negative", "moving_atoms": "C6H7N", "zero_point_energy_less_the_reactants_eV": -0.05, "wavenumbers_per_cm": [3590, 3485, 3150, 3139, 3138, 3057, 3056, 1624, 1477, 1472, 1410, 1398, 1349, 1306, 1226, 1134, 1118, 1086, 991, 978, 935, 873, 872, 799, 746, 739, 724, 716, 626, 580, 522, 504, 501, 444, 368, 368, 237, 232, 221, 99, 94, 93]}, "positions_Å": "Co49 1.27 0.77 12.10; Co52 2.52 -1.45 12.11; Co61 -1.28 0.74 12.11; Co64 -0.03 -1.48 12.10; N65 2.44 -1.40 14.25; C66 1.22 -0.70 14.15; C67 0.00 -1.43 14.15; C68 -1.24 -0.70 14.03; C69 -1.26 0.73 14.13; C70 -0.01 1.43 14.03; C71 1.24 0.73 14.15; H72 3.21 -0.87 14.63; H73 2.37 -2.33 14.64; H74 -0.01 -2.45 14.52; H75 -2.16 -1.24 14.27; H76 -2.14 1.24 14.48; H77 -0.01 2.49 14.28; H78 2.12 1.25 14.52"}, "reactions": [{"sort": "scission of its N–H bond", "equation": "aniline → NHPh* + H*, by N–H scission", "reacting_bonds": {"where_the_path's_search_began": "with the molecule's H brought to a Co atom bonded to nine Co, and its N to a Co atom bonded to nine Co", "bonds_to_break": ["N65–H72"], "pairs_that_the_search_drew_together": ["H72–Co53", "N65–Co52"]}, "outcome": "One saddle was found on the path. The product has a lower form, which a learned potential found and DFT relaxed, and the way to it wasn't calculated. The reaction energy is that form's.", "values": [{"quantity": "barrier, from the bound molecule to the highest saddle", "eV": {"r²SCAN+rVV10": 0.9, "optB88-vdW": 0.85, "rev-vdW-DF2": 0.83, "RPBE": 0.83}, "agreement": "The slab's 3 methods with dispersion span 0.07 eV, or 8% of r²SCAN+rVV10's value."}, {"quantity": "energy of the highest saddle, from the reactants apart", "eV": {"r²SCAN+rVV10": -1.19, "optB88-vdW": -0.77, "rev-vdW-DF2": -0.98, "RPBE": 1.07}}, {"quantity": "reaction energy with all the products on the surface, from the reactants apart", "eV": {"r²SCAN+rVV10": -2.14, "optB88-vdW": -1.65, "rev-vdW-DF2": -1.84, "RPBE": 0.31}}], "states": [{"state": "the path's start", "is": "a minimum", "energy_eV": -2.02, "lengths_Å": {"N65–H72": 1.01, "H72–Co53": 3.1, "N65–Co52": 2.7}, "bonded_neighbours_Å": {"Co52": "9 Co at 2.38 to 2.51", "Co53": "9 Co at 2.37 to 2.48", "N65": "H72 1.01, H73 1.01, C66 1.37", "H72": "N65 1.01"}, "bader_charges_e": {"Co52": 0.04, "Co53": -0.04, "N65": -1.21, "H72": 0.42, "sum over the atoms from the gas": -0.39}, "moments_muB": {"cell": 114.3, "Co52": 1.83, "Co53": 1.82, "N65": 0.01, "H72": -0.01}, "work_function_eV": 3.72, "dipole_e_Å": 0.67, "other_bonds_since_the_reactants": "Co49–C70, Co49–C71, Co61–C69, Co64–C67 and Co64–C68 formed"}, {"state": "the saddle", "is": "a saddle", "energy_eV": -1.19, "lengths_Å": {"N65–H72": 1.51, "H72–Co53": 2.09, "N65–Co52": 2.23}, "imaginary_wavenumber_per_cm": 1163, "bonded_neighbours_Å": {"Co52": "H72 1.71, N65 2.23, 9 Co at 2.44 to 2.54", "Co53": "9 Co at 2.38 to 2.50", "N65": "H73 1.02, C66 1.36, Co52 2.23", "H72": "Co52 1.71"}, "bader_charges_e": {"Co52": 0.14, "Co53": 0.05, "N65": -1.11, "H72": -0.02, "sum over the atoms from the gas": -0.77}, "moments_muB": {"cell": 114.25, "Co52": 1.68, "Co53": 1.83, "N65": -0.03, "H72": -0.03}, "work_function_eV": 3.99, "dipole_e_Å": 0.54, "other_bonds_since_the_reactants": "Co49–C70, Co49–C71, Co61–C69, Co64–C67 and Co64–C68 formed"}, {"state": "the path's end", "is": "a minimum", "energy_eV": -1.69, "lengths_Å": {"N65–H72": 2.53, "H72–Co53": 1.69, "N65–Co52": 2.03}, "bonded_neighbours_Å": {"Co52": "N65 2.03, 9 Co at 2.43 to 2.62", "Co53": "H72 1.69, 9 Co at 2.39 to 2.55", "N65": "H73 1.02, C66 1.36, Co52 2.03", "H72": "Co56 1.68, Co53 1.69"}, "bader_charges_e": {"Co52": 0.31, "Co53": 0.08, "N65": -1.12, "H72": -0.33, "sum over the atoms from the gas": -1.12}, "moments_muB": {"cell": 114.56, "Co52": 1.79, "Co53": 1.76, "N65": 0.02, "H72": -0.01}, "work_function_eV": 4.1, "dipole_e_Å": 0.5, "other_bonds_since_the_reactants": "Co49–C70, Co49–C71, Co56–H72, Co61–C68, Co61–C69 and Co64–C67 formed"}, {"state": "the settled product", "bonded_neighbours_Å": {"Co52": "N65 2.04, 9 Co at 2.39 to 2.53", "Co53": "H72 1.75, 9 Co at 2.40 to 2.49", "N65": "H73 1.01, C66 1.41, Co63 2.01, Co52 2.04", "H72": "Co57 1.75, Co58 1.75, Co53 1.75"}, "bader_charges_e": {"Co52": 0.18, "Co53": 0.09, "N65": -1.19, "H72": -0.38}, "moments_muB": {"cell": 114.65, "Co52": 1.77, "Co53": 1.79, "N65": 0.07, "H72": 0.0}, "work_function_eV": 3.72, "dipole_e_Å": 0.67}], "vibrations_at_its_top": {"method": "r²SCAN+rVV10, harmonic, with imaginary wavenumbers written as negative", "moving_atoms": "C6H7N", "zero_point_energy_less_the_reactants_eV": -0.26, "wavenumbers_per_cm": [3448, 3155, 3144, 3134, 3072, 3049, 1472, 1441, 1418, 1385, 1348, 1305, 1279, 1215, 1159, 1125, 1121, 996, 991, 941, 893, 876, 816, 788, 778, 752, 743, 658, 632, 578, 529, 507, 468, 399, 392, 244, 230, 228, 108, 105, 95, -1163]}, "positions_Å": {"the saddle": "Co49 -3.66 9.31 12.07; Co52 -2.44 7.09 12.11; Co53 -1.20 9.26 11.98; Co61 -6.18 9.26 12.10; Co64 -4.96 7.04 12.09; N65 -2.30 7.23 14.33; C66 -3.52 7.80 14.16; C67 -4.76 7.05 14.14; C68 -6.01 7.74 14.07; C69 -6.07 9.17 14.12; C70 -4.84 9.90 14.02; C71 -3.57 9.24 14.10; H72 -1.30 7.62 13.27; H73 -2.34 6.22 14.46; H74 -4.74 6.02 14.50; H75 -6.91 7.19 14.33; H76 -6.95 9.66 14.52; H77 -4.86 10.97 14.26; H78 -2.71 9.78 14.48", "the settled product": "Co49 -3.67 9.29 12.13; Co52 -2.45 7.08 12.03; Co53 -1.24 9.23 11.99; Co57 1.19 9.26 12.00; Co58 0.00 11.39 12.02; Co61 -6.22 9.26 12.12; Co63 -3.67 4.96 12.18; Co64 -4.99 7.08 11.97; N65 -3.10 6.13 13.72; C66 -3.96 7.22 13.92; C67 -5.37 6.97 13.99; C68 -6.29 8.09 14.07; C69 -5.80 9.42 14.18; C70 -4.38 9.65 14.22; C71 -3.47 8.57 14.14; H72 -0.03 9.96 13.04; H73 -2.33 6.06 14.38; H74 -5.70 5.99 14.30; H75 -7.31 7.88 14.36; H76 -6.47 10.19 14.55; H77 -4.03 10.61 14.57; H78 -2.44 8.70 14.46"}}, {"sort": "scission of one of its C–H bonds", "equation": "aniline → C₆H₆N* + H*, by C–H scission", "reacting_bonds": {"where_the_path's_search_began": "at a C bonded to two C and one H, over one Co atom", "bonds_to_break": ["C68–H75"], "pairs_that_the_search_drew_together": ["H75–Co51", "C68–Co51"]}, "outcome": "One saddle was found on the path.", "values": [{"quantity": "barrier, from the bound molecule to the highest saddle", "eV": {"r²SCAN+rVV10": 1.16, "optB88-vdW": 1.0, "rev-vdW-DF2": 0.95, "RPBE": 1.05}, "agreement": "The slab's 3 methods with dispersion span 0.21 eV, or 18% of r²SCAN+rVV10's value."}, {"quantity": "energy of the highest saddle, from the reactants apart", "eV": {"r²SCAN+rVV10": -0.93, "optB88-vdW": -0.62, "rev-vdW-DF2": -0.86, "RPBE": 1.29}}, {"quantity": "reaction energy with all the products on the surface, from the reactants apart", "eV": {"r²SCAN+rVV10": -1.42, "optB88-vdW": -1.0, "rev-vdW-DF2": -1.21, "RPBE": 0.91}}], "states": [{"state": "the saddle", "is": "a saddle", "energy_eV": -0.93, "lengths_Å": {"C68–H75": 1.77, "H75–Co51": 1.52, "C68–Co51": 1.91}, "imaginary_wavenumber_per_cm": 885, "bonded_neighbours_Å": {"Co51": "H75 1.52, C68 1.91, 9 Co at 2.42 to 2.58", "C68": "C69 1.45, C67 1.46, Co51 1.91, Co52 2.23, Co63 2.27", "H75": "Co51 1.52"}, "bader_charges_e": {"Co51": 0.06, "C68": -0.27, "H75": -0.1, "sum over the atoms from the gas": -0.71}, "moments_muB": {"cell": 113.91, "Co51": 1.15, "C68": -0.05, "H75": -0.03}, "work_function_eV": 3.36, "dipole_e_Å": 0.84, "other_bonds_since_the_reactants": "Co49–N65, Co52–C67, Co52–C68, Co63–C68, Co63–C69 and Co64–C71 formed"}, {"state": "the path's end", "is": "a minimum", "energy_eV": -1.42, "lengths_Å": {"C68–H75": 2.62, "H75–Co51": 1.73, "C68–Co51": 1.97}, "bonded_neighbours_Å": {"Co51": "H75 1.73, C68 1.97, 9 Co at 2.43 to 2.60", "C68": "C69 1.45, C67 1.46, Co51 1.97, Co63 2.24, Co52 2.31", "H75": "Co55 1.71, Co51 1.73, Co56 1.76"}, "bader_charges_e": {"Co51": 0.24, "C68": -0.32, "H75": -0.34, "sum over the atoms from the gas": -1.06}, "moments_muB": {"cell": 114.49, "Co51": 1.62, "C68": 0.0, "H75": -0.01}, "work_function_eV": 3.55, "dipole_e_Å": 0.75, "other_bonds_since_the_reactants": "Co49–N65, Co52–C67, Co52–C68, Co55–H75, Co56–H75, Co63–C68, Co63–C69 and Co64–C71 formed"}]}], "rates": {"about": "Rates are by transition-state theory, from each named method's energies on r²SCAN+rVV10's structures, with a value for each temperature. The spread is the range of the methods' logarithms. rev-vdW-DF2 and optB88-vdW are close kin, so their agreement shows little. Gases are ideal, with their translation, rigid rotation, symmetry number and spin. Calculated vibrations are r²SCAN+rVV10's harmonic ones, of the whole molecule and of the surface's light atoms that it engages. A small imaginary one counts as real, and any under 50 cm⁻¹ is raised to that. Estimated vibrations come from a rule of ours, which turns a gas's rigid motions into soft vibrations and is fitted to calculated ones, so their prefactors are only typical ones. On 919 calculated states, most of them outside that fit, it misses the free energy's thermal part by 12% on average (about 13-fold in a rate at 280 °C), and by far more with bulky ligands, so it's shifted to match a like calculated state where there is one. Every site is taken to cover 0.2 nm², to match the calculated one, to ignore its neighbours and to trap each molecule that strikes it while it's empty. Desorption follows from that by detailed balance. “At once” marks a constant over kT/h, about 10¹³ s⁻¹, where this theory fails and no spread is given. A reaction's rate is how fast an unreacted site is converted for good, if that were its only reaction. A product can fall back until its by-product leaves, or until a further step uses it up, which is assumed to take a second. Only the time that a site spends unreacted is counted, so a rate can exceed that step's. An H atom that splits off an arriving molecule on a metal is assumed not to return. The rate includes the wait for a molecule, so it can't exceed the collisions, and methods that all reach that limit may still differ on the barrier. Tunnelling, other conformers and a weakly bound molecule's free gliding are left out, so the spread isn't the whole error. These are single steps on an ideal face, and not rates of growth.", "celsius": [150, 250, 350, 450], "gas_pressure_Pa": 10, "log10_collisions_with_a_site_per_second": [4.4, 4.4, 4.3, 4.3], "the_whole_molecule": {"vibrations": "calculated", "entropy_of_adsorption_J_per_mol_K_at_250_C_and_1_bar": -203, "desorption": {"log10_prefactor_per_second_at_250_C": 18.7, "arrhenius_activation_energy_eV_at_250_C": {"r²SCAN+rVV10": 2.07, "rev-vdW-DF2": 1.79, "optB88-vdW": 1.6}, "log10_rate_constant_per_second": {"r²SCAN+rVV10": [-6.0, -1.2, 2.0, 4.2], "rev-vdW-DF2": [-2.6, 1.5, 4.3, 6.2], "optB88-vdW": [-0.4, 3.3, 5.8, 7.5], "spread": [5.6, 4.5, 3.8, 3.3]}}, "log10_share_of_sites_taken_if_it_did_not_react": {"r²SCAN+rVV10": [0.0, 0.0, 0.0, -0.3], "rev-vdW-DF2": [0.0, 0.0, -0.3, -1.9], "optB88-vdW": [0.0, 0.0, -1.5, -3.2], "spread": [0.0, 0.0, 1.5, 2.9]}}, "reactions": [{"equation": "aniline → NHPh* + H*, by N–H scission", "note": "By r²SCAN+rVV10 at 150 °C its H could return within a second, so its rate holds only if that H is carried off.", "vibrations": "calculated", "over_its_transition_state_from_the_bound_molecule": {"log10_prefactor_per_second_at_250_C": 13.1, "arrhenius_activation_energy_eV_at_250_C": {"r²SCAN+rVV10": 0.72, "rev-vdW-DF2": 0.64, "optB88-vdW": 0.67}, "log10_rate_constant_per_second": {"r²SCAN+rVV10": [4.6, 6.2, 7.3, 8.1], "rev-vdW-DF2": [5.5, 6.9, 7.9, 8.7], "optB88-vdW": [5.1, 6.7, 7.7, 8.5], "spread": [0.9, 0.7, 0.6, 0.6]}}, "log10_reverse_rate_constant_per_second": {"r²SCAN+rVV10": [2.4, 4.5, 5.9, 6.9], "rev-vdW-DF2": [3.4, 5.3, 6.6, 7.5], "optB88-vdW": [3.2, 5.1, 6.4, 7.4], "spread": [1.0, 0.8, 0.7, 0.6]}, "log10_chance_that_a_colliding_molecule_reacts_before_it_leaves": {"r²SCAN+rVV10": [0.0, 0.0, 0.0, 0.0], "rev-vdW-DF2": [0.0, 0.0, 0.0, 0.0], "optB88-vdW": [0.0, 0.0, 0.0, 0.0], "spread": [0.0, 0.0, 0.0, 0.0]}, "log10_rate_per_site_per_second_if_it_were_the_only_reaction": {"r²SCAN+rVV10": [4.2, 4.4, 4.3, 4.3], "rev-vdW-DF2": [4.4, 4.4, 4.3, 4.3], "optB88-vdW": [4.3, 4.4, 4.3, 4.3], "spread": [0.2, 0.0, 0.0, 0.0]}}, {"equation": "aniline → C₆H₆N* + H*, by C–H scission", "note": "By r²SCAN+rVV10 at 150 °C its H could return within a second, so its rate holds only if that H is carried off.", "vibrations": "calculated and estimated", "over_its_transition_state_from_the_bound_molecule": {"log10_prefactor_per_second_at_250_C": 13.5, "log10_rate_constant_per_second": {"r²SCAN+rVV10": [1.2, 3.6, 5.2, 6.3], "rev-vdW-DF2": [3.8, 5.6, 6.9, 7.8], "optB88-vdW": [3.1, 5.1, 6.5, 7.4], "spread": [2.6, 2.0, 1.7, 1.5]}}, "log10_rate_per_site_per_second_if_it_were_the_only_reaction": {"r²SCAN+rVV10": [1.2, 3.5, 4.3, 4.3], "rev-vdW-DF2": [3.7, 4.4, 4.3, 4.3], "optB88-vdW": [3.1, 4.3, 4.3, 4.0], "spread": [2.5, 0.9, 0.0, 0.3]}}]}, "run_times": ["placing of the adsorbate's starts, by geometry alone: 4 s on 4 vCPUs (AMD EPYC).", "relaxations with a learned potential, and not DFT, 2 runs (78 atoms): 2 to 31 s each on one shared H100.", "anneals by molecular dynamics, and relaxations with a learned potential, and not DFT, 3 runs (78 atoms): 50 to 71 s each on one shared H100.", "search for poses with the learned potential PET-MAD-S 1.6.0 and D3 (78 atoms): 1,218 s on 16 vCPUs (AMD EPYC).", "search for poses with the learned potential PET-OMat-S 1.0.0 and D3 (78 atoms): 911 s on 16 vCPUs (AMD EPYC).", "r²SCAN+rVV10 relaxation in our DFT code, with the learned potential PET-OMat choosing the steps, 9 runs (64 to 78 atoms): 362 to 761 s each on 16 vCPUs (AMD EPYC, Intel Xeon).", "r²SCAN+rVV10 single point in our DFT code, with a search for lower electronic states, 10 runs (64 to 78 atoms): 275 to 960 s each on 16 vCPUs (AMD EPYC, Intel Xeon).", "r²SCAN+rVV10 relaxation of a molecule in our DFT code, with the learned potential PET-MAD choosing the steps (14 atoms): 25 s on 8 vCPUs (AMD EPYC).", "r²SCAN+rVV10 single point of a molecule in our DFT code, with a search for lower electronic states (14 atoms): 47 s on 8 vCPUs (AMD EPYC).", "search for the step's paths with the learned potential PET-OMat and D3(BJ), 2 runs (78 atoms): 531 to 1,130 s each on 16 vCPUs (AMD EPYC).", "r²SCAN+rVV10 search for saddles and their ends in our DFT code, with the learned potential PET-OMat choosing the steps, 2 runs (78 atoms): 2,905 to 5,856 s each on 16 vCPUs (AMD EPYC).", "rev-vdW-DF2 single point of a molecule in our DFT code, with a search for lower electronic states (14 atoms): 17 s on 8 vCPUs (AMD EPYC).", "optB88-vdW single point of a molecule in our DFT code, with a search for lower electronic states (14 atoms): 16 s on 8 vCPUs (AMD EPYC).", "RPBE single point of a molecule in our DFT code, with a search for lower electronic states (14 atoms): 9 s on 8 vCPUs (AMD EPYC).", "rev-vdW-DF2 single point in our DFT code, with a search for lower electronic states, 3 runs (64 to 78 atoms): 133 to 207 s each on 16 vCPUs (AMD EPYC).", "optB88-vdW single point in our DFT code, with a search for lower electronic states, 3 runs (64 to 78 atoms): 136 to 181 s each on 16 vCPUs (AMD EPYC).", "RPBE single point in our DFT code, with a search for lower electronic states, 3 runs (64 to 78 atoms): 131 to 153 s each on 16 vCPUs (AMD EPYC).", "rev-vdW-DF2 single points on 3 structures in our DFT code, with a search for lower electronic states, 2 runs (78 atoms): 433 to 583 s each on 16 vCPUs (AMD EPYC).", "optB88-vdW single points on 3 structures in our DFT code, with a search for lower electronic states, 2 runs (78 atoms): 490 to 506 s each on 16 vCPUs (AMD EPYC).", "RPBE single points on 3 structures in our DFT code, with a search for lower electronic states, 2 runs (78 atoms): 448 to 498 s each on 16 vCPUs (AMD EPYC).", "r²SCAN+rVV10 force constants by finite differences in our DFT code, 4 runs (78 atoms): 4,454 to 6,106 s each on 16 vCPUs (AMD EPYC).", "r²SCAN+rVV10 force constants by finite differences in our DFT code (14 atoms): 442 s on 8 vCPUs (AMD EPYC)."]}